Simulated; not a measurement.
{"what": "The passage of one Mo atom through monolayer 1H-MoS₂ with no defect, at 4% biaxial tension.", "series": ["Metals through monolayer 1H-MoS₂ with no defect, at 4% biaxial tension (the metal changes)", "Mo through monolayer 1H-MoS₂ with no defect, under biaxial tension (the strain changes)"], "method": "Plane-wave PAW DFT in our DFT code, with a smooth cutoff about 450 eV, Gaussian smearing of 0.01 eV, a dipole correction and a search for lower electronic states at each minimum and top. Structures, and every value that names no other method, are from r²SCAN+rVV10 on Γ alone, at its own lattice constant. The values of HSE06+rVV10, rev-vdW-DF2, RPBE are single points at those structures, and not their own minima or saddles. HSE06's rVV10 has our DFT code's own fitted damping. RPBE has no dispersion. Each value under energies includes the change that r²SCAN+rVV10 gave on a Γ-centred 3×3 k-mesh. The periodic cell is neutral, with one guest, and the sheet free-standing, with no substrate, metal film or field. Energies are static, with no zero-point or thermal terms, and with collinear spin and no spin–orbit coupling.", "search": "The learned potential PET-MAD-S 1.6 proposed the structures: it dropped the atom on up to ten spots of each face (or of one, where they're alike) and put it at 16 random places in the sheet, all within 2.5 Å of the cell's middle, and relaxed 6 ways through, of which 1 had its minima relaxed in DFT. The minima and tops given here were then relaxed in r²SCAN+rVV10, with every atom free and the cell fixed, the tops by a climbing elastic band. The atom was also dropped on any of the usual sites that those lacked in r²SCAN+rVV10 itself. The path is the lowest over all those hops, which may be joined through copies by symmetry. Hops that looked far lower than the highest weren't climbed. No path was tried on which the atom stays behind in place of one of the sheet's, so a lower route may exist.", "lab_check": "The barriers are unchecked, as we found no measured one for a metal's passage through a known opening. Against related measurements, mostly on supported sheets or bulk crystals, r²SCAN+rVV10 missed two of our marks. Taking a top under the free atom's energy plus 0.3 eV as passable, it gave 4 of 5 reported outcomes (3 of them inferred with DFT's help), but not the only one that was blocked, Au at bilayer silica. For K on graphene it gave a binding 46% (0.46 eV) stronger, and a height just over 7% lower, than those on graphite, against marks of 25% and 7%. It met our marks on 6 bond lengths in graphene's holes (1.2% off on average; 4 are EXAFS fits of N-doped carbon powders) and on adatoms' sites and magnetism (5 of 6 right, but not Co's site).", "known_errors": "The search can miss a lower path or minimum. A second one, with other random starts and twice the effort, moved 5 of 58 random cases' barriers by over 0.1 eV: one down by 0.4 eV (53%), and four up by 8 to 14%. Another learned potential led DFT to a barrier over 0.1 eV lower in 2 of 27 (by 4 to 5%), and to such a deeper minimum in 1 of 28 (by 7% of its binding). Cells about twice as large moved 10 barriers by 0.05 eV on average (1.5% of their mean, but 45% of the smallest), and their binding energies by up to 7%, though the cases that depend most on the k-mesh weren't among them. In 4 cases VASP, on the same structures, differed by up to 0.02 eV in the barrier (at most 8%) and up to 0.13 eV in the binding energy (29% of that one).", "definitions": "A minimum counts if the guest has pulled none of the sheet's atoms from its place, or else only where no other was found. A landing is the lowest such one that an atom dropped from that side relaxed into, which can lie within the sheet, or at which the proposed paths stopped at over 2.1 Å from the middle on that side, if the way from there has the same top. A barrier is the path's top over that landing, so it leaves out the energy to get away again afterwards. The binding energy is the free atom's and the empty sheet's, less that of the deepest minimum that counts, which needn't lie on the path. A height is over the sheet's middle plane, as that lies about the atom. The solid metal is bcc Mo.", "doubts": ["Some of these results are doubtful; see the notes after them."], "empty_sheet": {"cell": "Mo27S54", "unstrained_lattice_constant_A": 3.172, "faces_are_alike": true, "widest_straight_channel_radius_to_the_nuclei_A": 1.9, "cell_moment_muB": {"r²SCAN+rVV10": 0.0, "HSE06+rVV10": 0.0, "rev-vdW-DF2": 0.0, "RPBE": 0.0}, "highest_filled_and_lowest_empty_level_from_the_upper_vacuum_eV": {"r²SCAN+rVV10": [-5.91, -5.02], "HSE06+rVV10": [-6.21, -4.96]}}, "free_atom_moment_muB": {"r²SCAN+rVV10": 6.0, "HSE06+rVV10": 6.0, "rev-vdW-DF2": 6.0, "RPBE": 6.0}, "outcome": "A trap lies on the path, out of which the atom has to climb about 1.8 eV in r²SCAN+rVV10, more than the barrier from above. A negative barrier means that those single points put the top's structure under the landing's, so that they show no barrier at that structure. In r²SCAN+rVV10 the cell's moment is 4 μB at the upper landing and 0 at the top, so the barrier assumes that the spin changes freely on the way.", "energies": {"barrier_from_above_eV": {"r²SCAN+rVV10": 0.25, "HSE06+rVV10": 0.1, "rev-vdW-DF2": -0.3, "RPBE": 0.12}, "binding_energy_eV": {"r²SCAN+rVV10": 3.2, "HSE06+rVV10": 3.29, "rev-vdW-DF2": 3.89, "RPBE": 2.68}, "top_over_the_free_atom_eV": {"r²SCAN+rVV10": -1.43, "HSE06+rVV10": -1.8, "rev-vdW-DF2": -2.25, "RPBE": -0.98}, "top_over_the_deepest_minimum_eV": {"r²SCAN+rVV10": 1.77, "HSE06+rVV10": 1.49, "rev-vdW-DF2": 1.63, "RPBE": 1.71}, "deepest_minimum_over_the_solid_metal_eV": {"r²SCAN+rVV10": 2.79}, "top_over_the_solid_metal_eV": {"r²SCAN+rVV10": 4.56}}, "landing_from_above": {"nearest_neighbours_A": {"S": [2.42, 2.42, 2.42], "Mo": [2.84]}, "guest_hirshfeld_moment_muB": 3.56, "guest_bader_charge_e": 0.93, "largest_move_of_a_sheet_atom_A": 0.12, "cell_moment_muB": {"r²SCAN+rVV10": 4.0, "HSE06+rVV10": 4.0, "rev-vdW-DF2": 4.0, "RPBE": 4.0}, "about_the_moments": "On the finer k-mesh r²SCAN+rVV10 gives the cell 4.22 μB, so these moments, and the splitting of any levels, come partly from the coarser one.", "highest_filled_and_lowest_empty_level_from_the_upper_vacuum_eV": {"r²SCAN+rVV10": [-4.73, -4.59], "HSE06+rVV10": [-4.93, -4.54]}}, "top_of_the_path": {"nearest_neighbours_A": {"S": [2.38, 2.38, 2.51, 2.62], "Mo": [2.48, 2.6, 2.62]}, "guest_hirshfeld_moment_muB": 0.0, "guest_bader_charge_e": 1.14, "sheet_bonds_opened": ["Mo–S from 2.44 to 4.14 Å", "Mo–S from 2.44 to 3.59 Å"], "sheet_bonds_made": ["Mo–S from 4.10 to 2.60 Å"], "largest_move_of_a_sheet_atom_A": 1.42, "cell_moment_muB": {"r²SCAN+rVV10": 0.0, "HSE06+rVV10": 0.0, "rev-vdW-DF2": 0.0, "RPBE": 0.0}, "highest_filled_and_lowest_empty_level_from_the_upper_vacuum_eV": {"r²SCAN+rVV10": [-5.75, -5.11], "HSE06+rVV10": [-6.12, -5.09]}, "energy_of_bending_the_sheet_alone_eV": 6.31}, "structures": {"about": "Cartesian positions in Å, from r²SCAN+rVV10, of the guest and of 24 of the sheet's atoms about its way.", "cell": [[14.847, 8.572, 0.0], [-14.847, 8.572, 0.0], [0.0, 0.0, 17.0]], "empty": ["Mo 3.30 1.90 0.00", "S -3.30 3.81 1.52", "S -3.30 3.81 -1.52", "Mo 0.00 1.90 0.00", "S 1.65 0.95 1.52", "S 1.65 0.95 -1.52", "Mo -1.65 4.76 0.00", "S 0.00 3.81 1.52", "S 0.00 3.81 -1.52", "Mo 1.65 4.76 0.00", "S 3.30 3.81 1.52", "S 3.30 3.81 -1.52", "Mo 0.00 -3.81 0.00", "Mo -1.65 -0.95 0.00", "S 0.00 -1.90 1.52", "S 0.00 -1.90 -1.52", "Mo 1.65 -0.95 0.00", "S 3.30 -1.91 1.52", "S 3.30 -1.91 -1.52", "S -3.30 -1.90 1.52", "S -3.30 -1.90 -1.52", "Mo -3.30 1.91 0.00", "S -1.65 0.95 1.52", "S -1.65 0.95 -1.52"], "landing_from_above": ["Mo 0.00 1.91 2.92", "Mo 3.35 1.93 0.01", "S -3.33 3.83 1.53", "S -3.31 3.82 -1.51", "Mo 0.00 1.91 0.08", "S 1.74 0.90 1.57", "S 1.64 0.96 -1.45", "Mo -1.69 4.79 0.01", "S 0.00 3.92 1.57", "S 0.00 3.80 -1.45", "Mo 1.69 4.79 0.01", "S 3.33 3.83 1.53", "S 3.31 3.82 -1.51", "Mo 0.00 -3.83 0.00", "Mo -1.65 -1.00 0.01", "S 0.00 -1.94 1.53", "S 0.00 -1.92 -1.51", "Mo 1.65 -1.00 0.01", "S 3.32 -1.93 1.52", "S 3.30 -1.91 -1.52", "S -3.32 -1.93 1.51", "S -3.30 -1.91 -1.52", "Mo -3.35 1.93 0.01", "S -1.74 0.90 1.57", "S -1.64 0.96 -1.45"], "top_of_the_path": ["Mo -0.08 0.63 0.36", "Mo 3.37 1.93 0.02", "S -3.16 3.85 1.38", "S -3.04 3.64 -1.61", "Mo -0.74 2.60 -0.99", "S 1.88 0.85 1.69", "S 1.63 0.94 -1.45", "Mo -1.58 5.06 -0.20", "S -0.05 3.68 1.02", "S 0.11 4.48 -2.02", "Mo 1.71 4.87 -0.18", "S 3.25 3.84 1.47", "S 3.37 3.80 -1.57", "Mo 0.02 -3.79 0.11", "Mo -1.94 -1.18 0.19", "S 0.06 -1.88 1.62", "S 0.00 -1.81 -1.30", "Mo 1.93 -1.03 0.08", "S 3.49 -1.98 1.60", "S 3.42 -1.97 -1.53", "S -3.52 -2.10 1.70", "S -3.46 -2.07 -1.43", "Mo -3.42 1.75 0.05", "S -1.99 0.68 1.77", "S -1.95 0.61 -1.46"]}, "notes_on_the_results": {"doubts": ["The finer k-mesh moved r²SCAN+rVV10's barrier from 0.31 to 0.25 eV, so it probably depends on the cell's size too. On that mesh the guest leaves a band partly filled, which at this coverage costs an energy that a lone atom wouldn't pay."]}, "run_times": ["relaxation with r²SCAN+rVV10 in our DFT code (3 atoms): 6 s on 8 vCPUs (AMD EPYC).", "starting structures, relaxed by the learned potential PET-MAD-S 1.6 (81 atoms): 59 s on 4 vCPUs (AMD EPYC).", "r²SCAN+rVV10 relaxations in our DFT code, with searches for lower electronic states, 12 runs (81 to 82 atoms): 145 to 1,233 s each on 16 vCPUs (AMD EPYC, Intel Xeon).", "a search for resting places and paths, by the learned potential PET-MAD-S 1.6 (82 atoms): 1,669 s on 8 vCPUs (AMD EPYC).", "r²SCAN+rVV10 climbing elastic band in our DFT code, with a search for lower electronic states at its top, 9 runs (82 atoms): 819 to 3,043 s each on 16 vCPUs (AMD EPYC, Intel Xeon).", "single points in our DFT code, with searches for lower electronic states, by r²SCAN+rVV10, rev-vdW-DF2, RPBE, 5 runs (1 to 82 atoms): 29 to 966 s each on 16 vCPUs (AMD EPYC).", "HSE06+rVV10 single point in our DFT code, started from r²SCAN+rVV10's, with searches for lower electronic states, 5 runs (1 to 82 atoms): 16 to 96 s each on one H200.", "single points in our DFT code, with searches for lower electronic states, by r²SCAN+rVV10 (81 atoms): 379 s on 16 vCPUs (AMD EPYC).", "r²SCAN+rVV10 relaxation of the solid metal in our DFT code (1 atoms): 9 s on 8 vCPUs (AMD EPYC)."]}